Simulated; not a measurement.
{"formula": "GdYO2", "space_group": "P6_3/mmc", "property": "magnetic ground state among collinear orders", "method": {"name": "r²SCAN", "program": "dft", "known_error": "On compounds whose moments are Gd's in our tests, it told rightly whether a magnet has a net moment or is an antiferromagnet in 74 of 88, and gave a net moment to 14 of the 68 antiferromagnets. Its competing phases and elements may have used any of our builds. Put on one zero, their energies agreed within 0.13 meV per atom in nine of ten, but about one magnetic run in fifty ended in another state."}, "notes": ["The moments are spins alone, and a site's is that within a sphere whose radius is about 0.4 of its atom's shortest bond.", "Without a U, r²SCAN can turn an insulating oxide or halide with moments into a metal.", "r²SCAN can choose the wrong magnetic order in a metal."], "caution": "Some of these results are doubtful; see the notes after them.", "values": {"magnetic_order": "antiferromagnetic", "kind_of_order_is_decided_in_this_method": true, "net_moment_μB_per_formula_unit": 0.0, "site_moments_μB": {"Gd": [6.91, -6.91]}, "list_of_orders": [{"order": "the ground state's order (spins opposed in 2/3 of the Gd–Gd pairs at 3.60 Å, 2/3 at 6.23 Å and half at 6.86 Å)", "energy_meV_per_magnetic_atom": -35}, {"order": "spins opposed in 2/3 of the Gd–Gd pairs at 3.60 Å, 2/3 at 6.23 Å and 1/3 at 6.86 Å", "energy_meV_per_magnetic_atom": -35}, {"order": "spins opposed in 2/3 of the Gd–Gd pairs at 3.60 Å, 1/3 at 6.23 Å and 1/3 at 6.86 Å", "energy_meV_per_magnetic_atom": -21}, {"order": "spins opposed in 2/3 of the Gd–Gd pairs at 3.60 Å, 2/3 at 6.23 Å and 2/3 at 6.86 Å", "energy_meV_per_magnetic_atom": -19.8}, {"order": "parallel spins", "energy_meV_per_magnetic_atom": 0}]}, "structure": {"cell": {"a": 3.594, "c": 13.1}, "sites": [["Gd", "2c", "1/3", "2/3", 0.25], ["Y", "2a", 0, 0, 0], ["O", "4f", "1/3", "2/3", 0.0794]], "relaxed_in": "r²SCAN", "starting_structure": "a calculated one from the Materials Project"}, "ground_state": {"method": "r²SCAN", "program": "dft", "energy_above_hull_meV_per_atom": 98}, "notes_on_the_results": {"notes": ["By their coarse meshes of k-points, the list's energies can be several meV off.", "Spins are opposed in 2/3 of the Gd–Gd pairs at 3.59 Å. The spins form alternating (101) layers, 3.0 Å apart.", "This is the lowest state found from eight collinear starts. The list's distances and energies, per Gd, are from rougher runs with fewer k-points, on the structure relaxed from parallel spins. With the two compared states relaxed and with the full k-points, this state lies 37 meV per Gd below parallel spins. The list leaves out further states, from −11.3 up."]}}